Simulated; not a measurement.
{"formula": "AgCuCl4", "space_group": "C2/c", "property": "band gap", "method": {"name": "HSE06, without phonons or spin–orbit coupling", "program": "dft", "known_error": "In our tests on 44 magnetic insulators of 3d metals, HSE06 missed the measured gap, mostly an edge of absorption, by 0.7 eV on average, and was usually too wide."}, "notes": ["Whether the gap is direct is judged in the zone of the magnetic cell, which is twice as large as the crystal's primitive cell and folds its bands.", "HSE06 can hold up moments and open a false gap in a compound of more than divalent copper that is really a metal.", "The remaining notes are on the crystal's structure and ground state.", "r²SCAN binds monovalent Cu in halides too weakly against divalent Cu and the metal, by 0.3 to 0.5 eV for each Cu atom in our tests against measurement. So it makes the real CuCl, CuBr and CuI unstable, and halides with less Cu too stable.", "r²SCAN+rVV10 can choose the wrong magnetic order, or give one to a crystal that really has none."], "caution": "The crystal's structure or ground state is in some doubt; see the notes after the results.", "structure": {"cell": {"a": 6.874, "b": 13.446, "c": 6.938, "beta": 120.29}, "sites": [["Ag", "4e", 0, 0.1759, 0.25], ["Cu", "4e", 0, 0.6784, 0.25], ["Cl", "8f", 0.2369, 0.1998, 0.7549], ["Cl", "8f", 0.2309, 0.4407, 0.7516]], "relaxed_in": "r²SCAN+rVV10", "starting_structure": "a calculated one from the Alexandria database"}, "values": {"band_gap_eV": 1.53, "gap_type": "indirect", "least_direct_gap_eV": 1.6, "sizes_of_the_largest_moments_within_atomic_spheres_μB": {"Cu": 0.65, "Ag": 0.39, "Cl": 0.2}}, "ground_state": {"method": "r²SCAN+rVV10", "program": "dft", "energy_above_hull_meV_per_atom": 13, "band_gap_eV": 0.5, "magnetic_order": "antiferromagnetic"}, "notes_on_the_results": {"notes": ["The remaining notes are on the crystal's structure and ground state.", "Learned potentials relaxed some other structures of this formula and put them higher, and DFT didn't calculate them, so one may still be lower.", "In its magnetic order, a distortion strains the crystal by up to 0.4% and shifts atoms by up to 0.01 Å, which is averaged out in the structure that is given."]}, "run_times": {"this_property": ["HSE06 single point with band energies (24 atoms, 18 k-points, bands at 7 k-points, spin-polarised): 99 s on 32 vCPUs (Intel Xeon)."]}}